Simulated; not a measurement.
{"formula": "MnFeTi2O6", "space_group": "P1", "property": "band gap and magnetic moments under pressure", "method": {"name": "r²SCAN+U (U = 1.7 eV on Mn, 2.5 eV on Fe and 1.4 eV on Ti), from cells of slightly less and more volume with the shape and atoms relaxed, at 0 K", "program": "dft", "known_error": "In our tests of r²SCAN on nine mostly stiff crystals without moments, the gap's dE/d ln V was on average 1.0 eV from the measured one and its dE/dP 7 meV per GPa, though a soft crystal's error per GPa can be many times that, and those tests say nothing of a magnet's slopes."}, "notes": ["The remaining notes are on the crystal's structure and ground state.", "In our tests on oxides, the gap in r²SCAN with a U missed measured ones by 0.5 eV on average, and was about as often too wide as too narrow.", "r²SCAN+U can choose the wrong magnetic order, or give one to a crystal that really has none."], "values": {"gap_slope_with_pressure_meV_per_GPa": -16.8, "gap_slope_with_log_volume_eV": 2.95, "least_direct_gap_slope_with_log_volume_eV": 2.84, "log_moment_slope_with_log_volume": 0.1, "hydrostatic_bulk_modulus_GPa": 176}, "structure": {"cell": {"a": 5.111, "b": 5.114, "c": 5.552, "alpha": 91.15, "beta": 116.32, "gamma": 119.56}, "sites": [["Mn", "1a", 0, 0, 0], ["Fe", "1a", 0.4272, 0.7105, 0.1435], ["Ti", "1a", 0.0097, 0.5025, 0.5165], ["Ti", "1a", 0.425, 0.2095, 0.6349], ["O", "1a", 0.214, 0.7911, 0.3442], ["O", "1a", 0.2371, 0.9198, 0.8094], ["O", "1a", 0.4953, 0.5729, 0.8197], ["O", "1a", 0.5533, 0.4064, 0.348], ["O", "1a", 0.8862, 0.3109, 0.808], ["O", "1a", 0.9438, 0.1364, 0.3464]], "relaxed_in": "r²SCAN+U (U = 1.7 eV on Mn, 2.5 eV on Fe and 1.4 eV on Ti)", "starting_structure": "a calculated one from the Materials Project"}, "ground_state": {"method": "r²SCAN+U", "program": "dft", "energy_above_hull_meV_per_atom": 0, "band_gap_eV": 2.1, "magnetic_order": "antiferromagnetic"}, "notes_on_the_results": {"notes": ["With 2% less and more volume (steps of 0.02 in ln V), and the shape and atoms relaxed, in the same magnetic order, the pressure changes by +3.68 and −3.36 GPa, which is a bulk modulus of 176 GPa. Each 1% of volume changes a by 0.24%, b by 0.27% and c by 0.36%, and the angles too.", "The r²SCAN+U gap changes by −57 meV when squeezed and by +61 meV when stretched, so dE/d ln V is 2.95 eV and dE/dP is −16.8 meV per GPa.", "The least direct gap changes by −55 meV when squeezed and by +59 meV when stretched, so its dE/d ln V is 2.84 eV and its dE/dP is −16.2 meV per GPa.", "The integral of the spin density's size, which is 0.88 μB per atom, changes by −0.20% when squeezed and by +0.19% when stretched, so d ln m/d ln V is 0.10."]}, "run_times": {"this_property": ["r²SCAN+U relaxation in a fixed cell, 9 runs (20 atoms, 192 k-points, spin-polarised): from 81 s (3 steps) to 3.2 min (6 steps) on 16 vCPUs (AMD EPYC), summing to 23 min.", "r²SCAN+U single point with band energies, 3 runs (20 atoms, 192 k-points, spin-polarised): from 32 s (bands at 69 k-points) to 56 s (bands at 99 k-points) on 16 vCPUs (AMD EPYC), summing to 2.4 min.", "Together these used 6.7 vCPU-hours."]}}